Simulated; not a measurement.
{"material": "amorphous La₀.₆Al₀.₄O₁.₅ on GaN", "family": "amorphous insulators on GaN and silicon carbide", "design": {"channel": "GaN", "host": "La", "guest": "Al", "share": 0.4, "nitrogen": 0}, "what": "one periodic stack of amorphous La₀.₆Al₀.₄O₁.₅ and GaN(0001), with two interfaces", "formula": "Al17Ga120La25H18N120O72", "method": "Quenched from the melt with the learned potential PET-MAD, and partly relaxed in r²SCAN with the channel's inner planes held. The barriers use this stack's line-up, HSE06 edges for the channel, and dielectric-dependent PBE0 edges for the vibrating glass. The channel is two mirrored halves, whose backs are capped with hydrogen and face each other across a gap.", "check_against_measurements": {"summary": "Barriers for holes were compared with 18 photoemission values from three groups, mostly of simple oxides on GaN. A change of insulator within one group's values was 0.63 eV off, against 1.03 eV for predicting no change, but among the metal oxides alone it was hardly better than predicting no change. Barriers for electrons failed the same check (1.6 eV off, no better than no change), and oxynitrides, the interface's own dipole and the other properties are unchecked.", "properties": {"barrier for holes": {"bar": "missed, with an error in a change of 0.63 eV, where 0.5 was allowed and predicting no change gives 1.03", "least_change_taken_as_resolved": "0.65 eV"}}, "failed": {"barrier for electrons": "an error in a change of 1.63 eV, against a bar of 0.50 and 1.60 for predicting no change"}}, "known_limit": "Against 12 measured cases on GaN and SiC, ten of this method's conduction edges were within about 0.8 eV, as often high as low. MgO's was about 3 eV too low, and that of an oxide of Al and Ti 1.5 eV too high. So a change in the barrier for electrons between insulators was no better than predicting none.", "caveats": ["By our own rule, a cell is partly crystallised if its cations' strongest Bragg peak is over half a perfect crystal's. Glassy ones have 0.15 to 0.4 of it, and some lie between.", "The hybrid's gaps of these glasses can miss those of real films by about 2 eV either way. Silica's is 9.9 eV against a measured 8.9 (Afanas'ev and Stesmans, 2000), and MgO's barriers on GaN are 2.3 eV for holes and 0.1 for electrons, against a measured 1.2 and 2.8 (Supardan and colleagues, 2019)."], "against_photoemission": "This very pair wasn't compared. In the check's La₂O₃ on GaN, the barrier for holes is 0.97 eV below one group's measured value. This design may miss by another amount.", "quench_ps": 13.8, "partly_crystallised": false, "strongest_bragg_peak_of_the_cations": 0.201, "barriers_ev": {"electrons": 2.137, "holes": 0.677}, "r2scan_gap_at_one_k_point_ev": 2.255, "largest_force_left_ev_angstrom": 0.262, "structure_from_learned_potential": {"lattice_angstrom": [[9.567, 5.524, 0.0], [-9.567, 5.524, 0.0], [0.0, 0.0, 46.942]], "sites_fractional": [["Ga", 0.9937, 0.4977, 0.596], ["Ga", 0.1722, 0.8309, 0.5998], ["Ga", 0.0014, 0.9977, 0.5958], ["Ga", 0.1614, 0.3305, 0.5999], ["Ga", 0.3343, 0.6637, 0.5958], ["Ga", 0.3327, 0.1671, 0.6005], ["Ga", 0.4982, 0.4952, 0.5964], ["Ga", 0.6658, 0.83, 0.5964], ["Ga", 0.5094, 0.9995, 0.5991], ["Ga", 0.6605, 0.3321, 0.597], ["Ga", 0.835, 0.6667, 0.5943], ["Ga", 0.8317, 0.1671, 0.5895], ["N", 0.1653, 0.6623, 0.5843], ["N", 0.3387, 0.0006, 0.5863], ["N", 0.1663, 0.1673, 0.585], ["N", 0.3279, 0.4937, 0.584], ["N", 0.5014, 0.8317, 0.5834], ["N", 0.4941, 0.3285, 0.5834], ["N", 0.6666, 0.6653, 0.5829], ["N", 0.8313, 0.9985, 0.5835], ["N", 0.6663, 0.169, 0.5829], ["N", 0.8296, 0.4979, 0.5826], ["N", 0.0068, 0.8325, 0.5837], ["N", 0.9992, 0.3336, 0.5831], ["Ga", 0.1667, 0.6671, 0.5424], ["Ga", 0.3339, 0.0006, 0.5437], ["Ga", 0.1681, 0.1679, 0.543], ["Ga", 0.3324, 0.4987, 0.5424], ["Ga", 0.5002, 0.8337, 0.542], ["Ga", 0.4984, 0.3321, 0.5422], ["Ga", 0.6661, 0.666, 0.5416], ["Ga", 0.833, 0.9981, 0.5411], ["Ga", 0.6644, 0.1669, 0.5412], ["Ga", 0.8325, 0.4993, 0.5415], ["Ga", 0.002, 0.8331, 0.542], ["Ga", 0.0025, 0.3353, 0.5412], ["N", 0.0, 0.5, 0.5287], ["N", 0.1667, 0.8333, 0.5287], ["N", 0.0, 0.0, 0.5287], ["N", 0.1667, 0.3333, 0.5287], ["N", 0.3333, 0.6667, 0.5287], ["N", 0.3333, 0.1667, 0.5287], ["N", 0.5, 0.5, 0.5287], ["N", 0.6667, 0.8333, 0.5287], ["N", 0.5, 0.0, 0.5287], ["N", 0.6667, 0.3333, 0.5287], ["N", 0.8333, 0.6667, 0.5287], ["N", 0.8333, 0.1667, 0.5287], ["Ga", 0.0, 0.5, 0.4871], ["Ga", 0.1667, 0.8333, 0.4871], ["Ga", 0.0, 0.0, 0.4871], ["Ga", 0.1667, 0.3333, 0.4871], ["Ga", 0.3333, 0.6667, 0.4871], ["Ga", 0.3333, 0.1667, 0.4871], ["Ga", 0.5, 0.5, 0.4871], ["Ga", 0.6667, 0.8333, 0.4871], ["Ga", 0.5, 0.0, 0.4871], ["Ga", 0.6667, 0.3333, 0.4871], ["Ga", 0.8333, 0.6667, 0.4871], ["Ga", 0.8333, 0.1667, 0.4871], ["N", 0.1667, 0.6667, 0.4734], ["N", 0.3333, 1.0, 0.4734], ["N", 0.1667, 0.1667, 0.4734], ["N", 0.3333, 0.5, 0.4734], ["N", 0.5, 0.8333, 0.4734], ["N", 0.5, 0.3333, 0.4734], ["N", 0.6667, 0.6667, 0.4734], ["N", 0.8333, 1.0, 0.4734], ["N", 0.6667, 0.1667, 0.4734], ["N", 0.8333, 0.5, 0.4734], ["N", 0.0, 0.8333, 0.4734], ["N", 1.0, 0.3333, 0.4734], ["Ga", 0.1667, 0.6667, 0.4317], ["Ga", 0.3333, 1.0, 0.4317], ["Ga", 0.1667, 0.1667, 0.4317], ["Ga", 0.3333, 0.5, 0.4317], ["Ga", 0.5, 0.8333, 0.4317], ["Ga", 0.5, 0.3333, 0.4317], ["Ga", 0.6667, 0.6667, 0.4317], ["Ga", 0.8333, 1.0, 0.4317], ["Ga", 0.6667, 0.1667, 0.4317], ["Ga", 0.8333, 0.5, 0.4317], ["Ga", 0.0, 0.8333, 0.4317], ["Ga", 1.0, 0.3333, 0.4317], ["N", 0.0, 0.5, 0.4181], ["N", 0.1667, 0.8333, 0.4181], ["N", 0.0, 0.0, 0.4181], ["N", 0.1667, 0.3333, 0.4181], ["N", 0.3333, 0.6667, 0.4181], ["N", 0.3333, 0.1667, 0.4181], ["N", 0.5, 0.5, 0.4181], ["N", 0.6667, 0.8333, 0.4181], ["N", 0.5, 0.0, 0.4181], ["N", 0.6667, 0.3333, 0.4181], ["N", 0.8333, 0.6667, 0.4181], ["N", 0.8333, 0.1667, 0.4181], ["Ga", 0.0, 0.5, 0.3764], ["Ga", 0.1667, 0.8333, 0.3764], ["Ga", 0.0, 0.0, 0.3764], ["Ga", 0.1667, 0.3333, 0.3764], ["Ga", 0.3333, 0.6667, 0.3764], ["Ga", 0.3333, 0.1667, 0.3764], ["Ga", 0.5, 0.5, 0.3764], ["Ga", 0.6667, 0.8333, 0.3764], ["Ga", 0.5, 0.0, 0.3764], ["Ga", 0.6667, 0.3333, 0.3764], ["Ga", 0.8333, 0.6667, 0.3764], ["Ga", 0.8333, 0.1667, 0.3764], ["N", 0.1667, 0.6667, 0.3628], ["N", 0.3333, 1.0, 0.3628], ["N", 0.1667, 0.1667, 0.3628], ["N", 0.3333, 0.5, 0.3628], ["N", 0.5, 0.8333, 0.3628], ["N", 0.5, 0.3333, 0.3628], ["N", 0.6667, 0.6667, 0.3628], ["N", 0.8333, 1.0, 0.3628], ["N", 0.6667, 0.1667, 0.3628], ["N", 0.8333, 0.5, 0.3628], ["N", 0.0, 0.8333, 0.3628], ["N", 1.0, 0.3333, 0.3628], ["H", 0.3333, 1.0, 0.341], ["H", 0.1667, 0.1667, 0.341], ["H", 0.3333, 0.5, 0.341], ["H", 0.5, 0.8333, 0.341], ["H", 0.6667, 0.6667, 0.341], ["H", 0.6667, 0.1667, 0.341], ["H", 0.8333, 0.5, 0.341], ["H", 0.0, 0.8333, 0.341], ["H", 1.0, 0.3333, 0.341], ["Ga", 0.999, 0.4999, 0.0036], ["Ga", 0.1707, 0.8345, 0.0027], ["Ga", 0.0035, 0.0019, 0.9982], ["Ga", 0.1669, 0.334, 0.0001], ["Ga", 0.3343, 0.666, 0.0016], ["Ga", 0.3352, 0.1698, 0.9982], ["Ga", 0.5002, 0.5021, 0.9976], ["Ga", 0.6729, 0.8337, 0.0012], ["Ga", 0.509, 0.9989, 0.0], ["Ga", 0.6671, 0.334, 0.9986], ["Ga", 0.8385, 0.6694, 0.0015], ["Ga", 0.8371, 0.1706, 0.0051], ["N", 0.1681, 0.6668, 0.0152], ["N", 0.3408, 0.0031, 0.0121], ["N", 0.1683, 0.1678, 0.0129], ["N", 0.3347, 0.4992, 0.0132], ["N", 0.5031, 0.8314, 0.0141], ["N", 0.5009, 0.3365, 0.0125], ["N", 0.6679, 0.6651, 0.0133], ["N", 0.8384, 0.0014, 0.0143], ["N", 0.6674, 0.1693, 0.0145], ["N", 0.832, 0.4993, 0.0141], ["N", 0.0044, 0.8371, 0.0146], ["N", 0.0043, 0.3365, 0.0156], ["Ga", 0.1672, 0.6668, 0.0564], ["Ga", 0.3351, 0.0016, 0.0549], ["Ga", 0.1668, 0.1664, 0.0547], ["Ga", 0.334, 0.4994, 0.0551], ["Ga", 0.5006, 0.8334, 0.0556], ["Ga", 0.5001, 0.3341, 0.0544], ["Ga", 0.666, 0.6656, 0.0552], ["Ga", 0.8346, 0.9993, 0.0558], ["Ga", 0.6658, 0.1675, 0.0559], ["Ga", 0.8321, 0.4994, 0.0557], ["Ga", 0.0003, 0.8343, 0.0557], ["Ga", 0.0016, 0.334, 0.0567], ["N", 0.0, 0.5, 0.069], ["N", 0.1667, 0.8333, 0.069], ["N", 0.0, 0.0, 0.069], ["N", 0.1667, 0.3333, 0.069], ["N", 0.3333, 0.6667, 0.069], ["N", 0.3333, 0.1667, 0.069], ["N", 0.5, 0.5, 0.069], ["N", 0.6667, 0.8333, 0.069], ["N", 0.5, 0.0, 0.069], ["N", 0.6667, 0.3333, 0.069], ["N", 0.8333, 0.6667, 0.069], ["N", 0.8333, 0.1667, 0.069], ["Ga", 0.0, 0.5, 0.1107], ["Ga", 0.1667, 0.8333, 0.1107], ["Ga", 0.0, 0.0, 0.1107], ["Ga", 0.1667, 0.3333, 0.1107], ["Ga", 0.3333, 0.6667, 0.1107], ["Ga", 0.3333, 0.1667, 0.1107], ["Ga", 0.5, 0.5, 0.1107], ["Ga", 0.6667, 0.8333, 0.1107], ["Ga", 0.5, 0.0, 0.1107], ["Ga", 0.6667, 0.3333, 0.1107], ["Ga", 0.8333, 0.6667, 0.1107], ["Ga", 0.8333, 0.1667, 0.1107], ["N", 0.1667, 0.6667, 0.1243], ["N", 0.3333, 1.0, 0.1243], ["N", 0.1667, 0.1667, 0.1243], ["N", 0.3333, 0.5, 0.1243], ["N", 0.5, 0.8333, 0.1243], ["N", 0.5, 0.3333, 0.1243], ["N", 0.6667, 0.6667, 0.1243], ["N", 0.8333, 1.0, 0.1243], ["N", 0.6667, 0.1667, 0.1243], ["N", 0.8333, 0.5, 0.1243], ["N", 0.0, 0.8333, 0.1243], ["N", 1.0, 0.3333, 0.1243], ["Ga", 0.1667, 0.6667, 0.166], ["Ga", 0.3333, 1.0, 0.166], ["Ga", 0.1667, 0.1667, 0.166], ["Ga", 0.3333, 0.5, 0.166], ["Ga", 0.5, 0.8333, 0.166], ["Ga", 0.5, 0.3333, 0.166], ["Ga", 0.6667, 0.6667, 0.166], ["Ga", 0.8333, 1.0, 0.166], ["Ga", 0.6667, 0.1667, 0.166], ["Ga", 0.8333, 0.5, 0.166], ["Ga", 0.0, 0.8333, 0.166], ["Ga", 1.0, 0.3333, 0.166], ["N", 0.0, 0.5, 0.1796], ["N", 0.1667, 0.8333, 0.1796], ["N", 0.0, 0.0, 0.1796], ["N", 0.1667, 0.3333, 0.1796], ["N", 0.3333, 0.6667, 0.1796], ["N", 0.3333, 0.1667, 0.1796], ["N", 0.5, 0.5, 0.1796], ["N", 0.6667, 0.8333, 0.1796], ["N", 0.5, 0.0, 0.1796], ["N", 0.6667, 0.3333, 0.1796], ["N", 0.8333, 0.6667, 0.1796], ["N", 0.8333, 0.1667, 0.1796], ["Ga", 0.0, 0.5, 0.2213], ["Ga", 0.1667, 0.8333, 0.2213], ["Ga", 0.0, 0.0, 0.2213], ["Ga", 0.1667, 0.3333, 0.2213], ["Ga", 0.3333, 0.6667, 0.2213], ["Ga", 0.3333, 0.1667, 0.2213], ["Ga", 0.5, 0.5, 0.2213], ["Ga", 0.6667, 0.8333, 0.2213], ["Ga", 0.5, 0.0, 0.2213], ["Ga", 0.6667, 0.3333, 0.2213], ["Ga", 0.8333, 0.6667, 0.2213], ["Ga", 0.8333, 0.1667, 0.2213], ["N", 0.1667, 0.6667, 0.2349], ["N", 0.3333, 1.0, 0.2349], ["N", 0.1667, 0.1667, 0.2349], ["N", 0.3333, 0.5, 0.2349], ["N", 0.5, 0.8333, 0.2349], ["N", 0.5, 0.3333, 0.2349], ["N", 0.6667, 0.6667, 0.2349], ["N", 0.8333, 1.0, 0.2349], ["N", 0.6667, 0.1667, 0.2349], ["N", 0.8333, 0.5, 0.2349], ["N", 0.0, 0.8333, 0.2349], ["N", 1.0, 0.3333, 0.2349], ["H", 0.3333, 1.0, 0.2567], ["H", 0.1667, 0.1667, 0.2567], ["H", 0.3333, 0.5, 0.2567], ["H", 0.5, 0.8333, 0.2567], ["H", 0.6667, 0.6667, 0.2567], ["H", 0.6667, 0.1667, 0.2567], ["H", 0.8333, 0.5, 0.2567], ["H", 0.0, 0.8333, 0.2567], ["H", 1.0, 0.3333, 0.2567], ["O", 0.4569, 0.9298, 0.7495], ["Al", 0.1578, 0.2664, 0.7283], ["La", 0.8412, 0.4465, 0.8059], ["O", 0.3142, 0.6687, 0.9624], ["La", 0.463, 0.9253, 0.8648], ["O", 0.7559, 0.1631, 0.7476], ["Al", 0.0158, 0.8321, 0.9495], ["O", 0.6737, 0.9215, 0.7164], ["O", 0.4943, 0.5105, 0.6349], ["O", 0.8627, 0.3444, 0.8624], ["O", 0.0116, 0.4939, 0.9634], ["O", 0.4118, 0.1554, 0.8422], ["O", 0.2419, 0.2321, 0.7568], ["Al", 0.6094, 0.025, 0.7304], ["La", 0.1811, 0.4833, 0.7912], ["O", 0.1947, 0.7736, 0.8639], ["O", 0.6011, 0.1148, 0.6994], ["O", 0.6569, 0.6804, 0.9009], ["Al", 0.9876, 0.3329, 0.9494], ["O", 0.2842, 0.084, 0.6992], ["O", 0.9388, 0.693, 0.7947], ["La", 0.4968, 0.4023, 0.6802], ["O", 0.4112, 0.9361, 0.8134], ["Al", 0.7223, 0.0234, 0.9508], ["O", 0.659, 0.2009, 0.8205], ["O", 0.3618, 0.6767, 0.6353], ["O", 0.1468, 0.546, 0.6755], ["O", 0.8391, 0.6642, 0.6346], ["O", 0.0399, 0.8217, 0.7394], ["La", 0.1947, 0.1516, 0.8518], ["O", 0.7629, 0.4972, 0.6828], ["O", 0.1378, 0.1057, 0.8981], ["Al", 0.1563, 0.6513, 0.9509], ["O", 0.148, 0.2539, 0.8127], ["O", 0.1504, 0.8021, 0.9629], ["O", 0.2718, 0.3588, 0.7003], ["O", 0.8614, 0.8772, 0.6831], ["La", 0.104, 0.4993, 0.873], ["O", 0.693, 0.7541, 0.7734], ["Al", 0.0101, 0.6795, 0.7604], ["O", 0.3843, 0.6154, 0.8196], ["O", 0.5739, 0.016, 0.6358], ["Al", 0.2449, 0.7066, 0.6578], ["O", 0.3823, 0.5657, 0.7582], ["O", 0.8483, 0.1827, 0.9652], ["O", 0.2025, 0.8166, 0.6381], ["O", 0.4657, 0.1993, 0.7789], ["O", 0.1481, 0.6464, 0.9142], ["O", 0.9677, 0.967, 0.6336], ["La", 0.4069, 0.0302, 0.6667], ["O", 0.1073, 0.3121, 0.6377], ["La", 0.7372, 0.0293, 0.6728], ["La", 0.6299, 0.3241, 0.8627], ["La", 0.5062, 0.7967, 0.7862], ["O", 0.7519, 0.0252, 0.9148], ["La", 0.4873, 0.4137, 0.7656], ["O", 0.4332, 0.7251, 0.8839], ["La", 0.7773, 0.3594, 0.7163], ["O", 0.0249, 0.8128, 0.9124], ["O", 0.8792, 0.5043, 0.755], ["O", 0.6632, 0.3372, 0.9595], ["O", 0.556, 0.0008, 0.961], ["O", 0.1401, 0.3331, 0.9607], ["Al", 0.8099, 0.497, 0.648], ["O", 0.0667, 0.552, 0.8252], ["O", 0.9322, 0.3083, 0.7922], ["O", 0.9626, 0.3216, 0.9131], ["La", 0.8336, 0.1258, 0.8256], ["Al", 0.0286, 0.3922, 0.6577], ["O", 0.3497, 0.8096, 0.6857], ["La", 0.3276, 0.6139, 0.7137], ["Al", 0.8214, 0.1933, 0.8918], ["La", 0.1237, 0.1175, 0.6712], ["O", 0.9814, 0.924, 0.8477], ["O", 0.3433, 0.9437, 0.9054], ["Al", 0.1223, 0.1352, 0.7851], ["O", 0.0727, 0.3498, 0.7435], ["O", 0.693, 0.8586, 0.962], ["Al", 0.8364, 0.811, 0.6495], ["O", 0.6569, 0.3539, 0.6351], ["O", 0.0157, 0.9833, 0.9594], ["La", 0.481, 0.5754, 0.8594], ["O", 0.6719, 0.8029, 0.637], ["O", 0.1637, 0.0063, 0.7932], ["O", 0.501, 0.5268, 0.9575], ["O", 0.5109, 0.3383, 0.9034], ["La", 0.6841, 0.5272, 0.9328], ["O", 0.2703, 0.4026, 0.8766], ["O", 0.8898, 0.2666, 0.6775], ["La", 0.5025, 0.725, 0.9306], ["La", 0.2847, 0.0061, 0.7467], ["La", 0.8998, 0.9335, 0.8948], ["Al", 0.5034, 0.6603, 0.6492], ["La", 0.4905, 0.1364, 0.9322], ["O", 0.954, 0.4751, 0.6351], ["La", 0.1588, 0.8072, 0.8174], ["O", 0.6639, 0.8867, 0.8273], ["O", 0.5019, 0.624, 0.685], ["O", 0.5625, 0.3824, 0.7259], ["La", 0.7985, 0.7685, 0.8161], ["La", 0.8574, 0.8808, 0.7333], ["O", 0.9051, 0.1247, 0.8694], ["Al", 0.4804, 0.1208, 0.81], ["O", 0.0232, 0.1078, 0.7152], ["O", 0.3379, 0.178, 0.9591], ["O", 0.636, 0.147, 0.8891], ["O", 0.67, 0.5233, 0.8311], ["Al", 0.9209, 0.2164, 0.7608], ["O", 0.862, 0.6861, 0.9623], ["O", 0.3231, 0.1682, 0.6397], ["Al", 0.1731, 0.8066, 0.8996], ["O", 0.9448, 0.0763, 0.774], ["O", 0.1728, 0.6964, 0.7712], ["La", 0.2663, 0.2865, 0.926]]}, "structure_after_r2scan": {"lattice_angstrom": [[9.567, 5.524, 0.0], [-9.567, 5.524, 0.0], [0.0, 0.0, 46.942]], "sites_fractional": [["Ga", 0.9927, 0.4947, 0.5963], ["Ga", 0.1717, 0.8279, 0.6004], ["Ga", 0.9995, 0.9951, 0.5963], ["Ga", 0.1609, 0.3283, 0.5999], ["Ga", 0.3329, 0.6615, 0.5966], ["Ga", 0.332, 0.1634, 0.6004], ["Ga", 0.4976, 0.493, 0.5975], ["Ga", 0.6632, 0.8267, 0.5973], ["Ga", 0.5099, 0.997, 0.5994], ["Ga", 0.6593, 0.3293, 0.5973], ["Ga", 0.8344, 0.6638, 0.5943], ["Ga", 0.83, 0.1644, 0.5908], ["N", 0.1643, 0.6596, 0.5844], ["N", 0.3383, 0.997, 0.5862], ["N", 0.1648, 0.1644, 0.585], ["N", 0.328, 0.4924, 0.5843], ["N", 0.4999, 0.8283, 0.5836], ["N", 0.4934, 0.3273, 0.5835], ["N", 0.6658, 0.6631, 0.5831], ["N", 0.8292, 0.9956, 0.5838], ["N", 0.6654, 0.1668, 0.5829], ["N", 0.8291, 0.4954, 0.5825], ["N", 0.0065, 0.8307, 0.5838], ["N", 0.998, 0.3308, 0.5832], ["Ga", 0.1667, 0.6667, 0.5427], ["Ga", 0.3341, 1.0, 0.544], ["Ga", 0.1679, 0.1675, 0.5432], ["Ga", 0.3324, 0.4986, 0.5428], ["Ga", 0.5, 0.8332, 0.5423], ["Ga", 0.4984, 0.3323, 0.5426], ["Ga", 0.6658, 0.6657, 0.542], ["Ga", 0.8326, 0.998, 0.5416], ["Ga", 0.6646, 0.1668, 0.5415], ["Ga", 0.8325, 0.499, 0.5417], ["Ga", 0.0022, 0.8331, 0.5424], ["Ga", 0.0019, 0.3347, 0.5416], ["N", 0.0, 0.5, 0.5287], ["N", 0.1667, 0.8333, 0.5287], ["N", 0.0, 0.0, 0.5287], ["N", 0.1667, 0.3333, 0.5287], ["N", 0.3333, 0.6667, 0.5287], ["N", 0.3333, 0.1667, 0.5287], ["N", 0.5, 0.5, 0.5287], ["N", 0.6667, 0.8333, 0.5287], ["N", 0.5, 0.0, 0.5287], ["N", 0.6667, 0.3333, 0.5287], ["N", 0.8333, 0.6667, 0.5287], ["N", 0.8333, 0.1667, 0.5287], ["Ga", 0.0, 0.5, 0.4871], ["Ga", 0.1667, 0.8333, 0.4871], ["Ga", 0.0, 0.0, 0.4871], ["Ga", 0.1667, 0.3333, 0.4871], ["Ga", 0.3333, 0.6667, 0.4871], ["Ga", 0.3333, 0.1667, 0.4871], ["Ga", 0.5, 0.5, 0.4871], ["Ga", 0.6667, 0.8333, 0.4871], ["Ga", 0.5, 0.0, 0.4871], ["Ga", 0.6667, 0.3333, 0.4871], ["Ga", 0.8333, 0.6667, 0.4871], ["Ga", 0.8333, 0.1667, 0.4871], ["N", 0.1667, 0.6667, 0.4734], ["N", 0.3333, 1.0, 0.4734], ["N", 0.1667, 0.1667, 0.4734], ["N", 0.3333, 0.5, 0.4734], ["N", 0.5, 0.8333, 0.4734], ["N", 0.5, 0.3333, 0.4734], ["N", 0.6667, 0.6667, 0.4734], ["N", 0.8333, 1.0, 0.4734], ["N", 0.6667, 0.1667, 0.4734], ["N", 0.8333, 0.5, 0.4734], ["N", 0.0, 0.8333, 0.4734], ["N", 1.0, 0.3333, 0.4734], ["Ga", 0.1667, 0.6667, 0.4317], ["Ga", 0.3333, 1.0, 0.4317], ["Ga", 0.1667, 0.1667, 0.4317], ["Ga", 0.3333, 0.5, 0.4317], ["Ga", 0.5, 0.8333, 0.4317], ["Ga", 0.5, 0.3333, 0.4317], ["Ga", 0.6667, 0.6667, 0.4317], ["Ga", 0.8333, 1.0, 0.4317], ["Ga", 0.6667, 0.1667, 0.4317], ["Ga", 0.8333, 0.5, 0.4317], ["Ga", 0.0, 0.8333, 0.4317], ["Ga", 1.0, 0.3333, 0.4317], ["N", 0.0, 0.5, 0.4181], ["N", 0.1667, 0.8333, 0.4181], ["N", 0.0, 0.0, 0.4181], ["N", 0.1667, 0.3333, 0.4181], ["N", 0.3333, 0.6667, 0.4181], ["N", 0.3333, 0.1667, 0.4181], ["N", 0.5, 0.5, 0.4181], ["N", 0.6667, 0.8333, 0.4181], ["N", 0.5, 0.0, 0.4181], ["N", 0.6667, 0.3333, 0.4181], ["N", 0.8333, 0.6667, 0.4181], ["N", 0.8333, 0.1667, 0.4181], ["Ga", 0.0, 0.5, 0.3764], ["Ga", 0.1667, 0.8333, 0.3764], ["Ga", 0.0, 0.0, 0.3764], ["Ga", 0.1667, 0.3333, 0.3764], ["Ga", 0.3333, 0.6667, 0.3764], ["Ga", 0.3333, 0.1667, 0.3764], ["Ga", 0.5, 0.5, 0.3764], ["Ga", 0.6667, 0.8333, 0.3764], ["Ga", 0.5, 0.0, 0.3764], ["Ga", 0.6667, 0.3333, 0.3764], ["Ga", 0.8333, 0.6667, 0.3764], ["Ga", 0.8333, 0.1667, 0.3764], ["N", 0.1667, 0.6667, 0.3628], ["N", 0.3333, 1.0, 0.3628], ["N", 0.1667, 0.1667, 0.3628], ["N", 0.3333, 0.5, 0.3628], ["N", 0.5, 0.8333, 0.3628], ["N", 0.5, 0.3333, 0.3628], ["N", 0.6667, 0.6667, 0.3628], ["N", 0.8333, 1.0, 0.3628], ["N", 0.6667, 0.1667, 0.3628], ["N", 0.8333, 0.5, 0.3628], ["N", 0.0, 0.8333, 0.3628], ["N", 1.0, 0.3333, 0.3628], ["H", 0.3333, 1.0, 0.341], ["H", 0.1667, 0.1667, 0.341], ["H", 0.3333, 0.5, 0.341], ["H", 0.5, 0.8333, 0.341], ["H", 0.6667, 0.6667, 0.341], ["H", 0.6667, 0.1667, 0.341], ["H", 0.8333, 0.5, 0.341], ["H", 0.0, 0.8333, 0.341], ["H", 1.0, 0.3333, 0.341], ["Ga", 0.9988, 0.5035, 0.0028], ["Ga", 0.1675, 0.838, 0.0022], ["Ga", 0.0013, 0.0056, 0.9986], ["Ga", 0.1669, 0.3368, 0.9996], ["Ga", 0.3319, 0.6691, 0.0008], ["Ga", 0.3323, 0.1747, 0.998], ["Ga", 0.5007, 0.5053, 0.9967], ["Ga", 0.6708, 0.837, 0.0006], ["Ga", 0.5057, 0.0024, 0.0004], ["Ga", 0.666, 0.3374, 0.9982], ["Ga", 0.8358, 0.6716, 0.0014], ["Ga", 0.8357, 0.1734, 0.0053], ["N", 0.1668, 0.6706, 0.0149], ["N", 0.3376, 0.0063, 0.0122], ["N", 0.1661, 0.1708, 0.0134], ["N", 0.3346, 0.503, 0.0127], ["N", 0.5008, 0.8339, 0.0139], ["N", 0.5002, 0.3398, 0.0126], ["N", 0.6666, 0.6689, 0.0133], ["N", 0.836, 0.0039, 0.0146], ["N", 0.6662, 0.1725, 0.0147], ["N", 0.8319, 0.5023, 0.014], ["N", 0.0021, 0.8395, 0.0147], ["N", 0.004, 0.3401, 0.0154], ["Ga", 0.167, 0.6673, 0.056], ["Ga", 0.3345, 0.0019, 0.0546], ["Ga", 0.1665, 0.1669, 0.0547], ["Ga", 0.3341, 0.5, 0.0545], ["Ga", 0.5003, 0.8335, 0.0553], ["Ga", 0.5, 0.3347, 0.0541], ["Ga", 0.6657, 0.6661, 0.0548], ["Ga", 0.8343, 0.9995, 0.0557], ["Ga", 0.6656, 0.168, 0.0557], ["Ga", 0.8321, 0.4996, 0.0553], ["Ga", 1.0, 0.8344, 0.0556], ["Ga", 0.0018, 0.3347, 0.0563], ["N", 0.0, 0.5, 0.069], ["N", 0.1667, 0.8333, 0.069], ["N", 0.0, 0.0, 0.069], ["N", 0.1667, 0.3333, 0.069], ["N", 0.3333, 0.6667, 0.069], ["N", 0.3333, 0.1667, 0.069], ["N", 0.5, 0.5, 0.069], ["N", 0.6667, 0.8333, 0.069], ["N", 0.5, 0.0, 0.069], ["N", 0.6667, 0.3333, 0.069], ["N", 0.8333, 0.6667, 0.069], ["N", 0.8333, 0.1667, 0.069], ["Ga", 0.0, 0.5, 0.1107], ["Ga", 0.1667, 0.8333, 0.1107], ["Ga", 0.0, 0.0, 0.1107], ["Ga", 0.1667, 0.3333, 0.1107], ["Ga", 0.3333, 0.6667, 0.1107], ["Ga", 0.3333, 0.1667, 0.1107], ["Ga", 0.5, 0.5, 0.1107], ["Ga", 0.6667, 0.8333, 0.1107], ["Ga", 0.5, 0.0, 0.1107], ["Ga", 0.6667, 0.3333, 0.1107], ["Ga", 0.8333, 0.6667, 0.1107], ["Ga", 0.8333, 0.1667, 0.1107], ["N", 0.1667, 0.6667, 0.1243], ["N", 0.3333, 1.0, 0.1243], ["N", 0.1667, 0.1667, 0.1243], ["N", 0.3333, 0.5, 0.1243], ["N", 0.5, 0.8333, 0.1243], ["N", 0.5, 0.3333, 0.1243], ["N", 0.6667, 0.6667, 0.1243], ["N", 0.8333, 1.0, 0.1243], ["N", 0.6667, 0.1667, 0.1243], ["N", 0.8333, 0.5, 0.1243], ["N", 0.0, 0.8333, 0.1243], ["N", 1.0, 0.3333, 0.1243], ["Ga", 0.1667, 0.6667, 0.166], ["Ga", 0.3333, 1.0, 0.166], ["Ga", 0.1667, 0.1667, 0.166], ["Ga", 0.3333, 0.5, 0.166], ["Ga", 0.5, 0.8333, 0.166], ["Ga", 0.5, 0.3333, 0.166], ["Ga", 0.6667, 0.6667, 0.166], ["Ga", 0.8333, 1.0, 0.166], ["Ga", 0.6667, 0.1667, 0.166], ["Ga", 0.8333, 0.5, 0.166], ["Ga", 0.0, 0.8333, 0.166], ["Ga", 1.0, 0.3333, 0.166], ["N", 0.0, 0.5, 0.1796], ["N", 0.1667, 0.8333, 0.1796], ["N", 0.0, 0.0, 0.1796], ["N", 0.1667, 0.3333, 0.1796], ["N", 0.3333, 0.6667, 0.1796], ["N", 0.3333, 0.1667, 0.1796], ["N", 0.5, 0.5, 0.1796], ["N", 0.6667, 0.8333, 0.1796], ["N", 0.5, 0.0, 0.1796], ["N", 0.6667, 0.3333, 0.1796], ["N", 0.8333, 0.6667, 0.1796], ["N", 0.8333, 0.1667, 0.1796], ["Ga", 0.0, 0.5, 0.2213], ["Ga", 0.1667, 0.8333, 0.2213], ["Ga", 0.0, 0.0, 0.2213], ["Ga", 0.1667, 0.3333, 0.2213], ["Ga", 0.3333, 0.6667, 0.2213], ["Ga", 0.3333, 0.1667, 0.2213], ["Ga", 0.5, 0.5, 0.2213], ["Ga", 0.6667, 0.8333, 0.2213], ["Ga", 0.5, 0.0, 0.2213], ["Ga", 0.6667, 0.3333, 0.2213], ["Ga", 0.8333, 0.6667, 0.2213], ["Ga", 0.8333, 0.1667, 0.2213], ["N", 0.1667, 0.6667, 0.2349], ["N", 0.3333, 1.0, 0.2349], ["N", 0.1667, 0.1667, 0.2349], ["N", 0.3333, 0.5, 0.2349], ["N", 0.5, 0.8333, 0.2349], ["N", 0.5, 0.3333, 0.2349], ["N", 0.6667, 0.6667, 0.2349], ["N", 0.8333, 1.0, 0.2349], ["N", 0.6667, 0.1667, 0.2349], ["N", 0.8333, 0.5, 0.2349], ["N", 0.0, 0.8333, 0.2349], ["N", 1.0, 0.3333, 0.2349], ["H", 0.3333, 1.0, 0.2567], ["H", 0.1667, 0.1667, 0.2567], ["H", 0.3333, 0.5, 0.2567], ["H", 0.5, 0.8333, 0.2567], ["H", 0.6667, 0.6667, 0.2567], ["H", 0.6667, 0.1667, 0.2567], ["H", 0.8333, 0.5, 0.2567], ["H", 0.0, 0.8333, 0.2567], ["H", 1.0, 0.3333, 0.2567], ["O", 0.4588, 0.9176, 0.7498], ["Al", 0.1596, 0.2473, 0.7288], ["La", 0.8378, 0.4206, 0.8029], ["O", 0.3089, 0.6781, 0.9618], ["La", 0.4545, 0.9566, 0.8661], ["O", 0.7568, 0.1533, 0.7483], ["Al", 0.003, 0.837, 0.9492], ["O", 0.6823, 0.9152, 0.7179], ["O", 0.4905, 0.5055, 0.6359], ["O", 0.8378, 0.3893, 0.8751], ["O", 0.0127, 0.5001, 0.9627], ["O", 0.4186, 0.1466, 0.8407], ["O", 0.2413, 0.2053, 0.7566], ["Al", 0.612, 0.0141, 0.7312], ["La", 0.1777, 0.4467, 0.7934], ["O", 0.1649, 0.8074, 0.8607], ["O", 0.5983, 0.1001, 0.7001], ["O", 0.6544, 0.6881, 0.8997], ["Al", 0.9869, 0.3355, 0.9498], ["O", 0.2983, 0.0931, 0.6987], ["O", 0.9572, 0.6742, 0.7929], ["La", 0.495, 0.4012, 0.6836], ["O", 0.4287, 0.9347, 0.8122], ["Al", 0.7108, 0.0318, 0.9509], ["O", 0.6692, 0.1944, 0.8233], ["O", 0.3572, 0.6716, 0.6361], ["O", 0.141, 0.5378, 0.6763], ["O", 0.8375, 0.6579, 0.6343], ["O", 0.0544, 0.8118, 0.7392], ["La", 0.1825, 0.0873, 0.8482], ["O", 0.7658, 0.4951, 0.683], ["O", 0.12, 0.1219, 0.8927], ["Al", 0.152, 0.6619, 0.9494], ["O", 0.1617, 0.2316, 0.8131], ["O", 0.1398, 0.8075, 0.9625], ["O", 0.2672, 0.3487, 0.7009], ["O", 0.8518, 0.859, 0.683], ["La", 0.0852, 0.4951, 0.8761], ["O", 0.6943, 0.7226, 0.7706], ["Al", 0.0205, 0.6612, 0.758], ["O", 0.3503, 0.631, 0.8206], ["O", 0.5776, 0.0115, 0.6356], ["Al", 0.2401, 0.6994, 0.659], ["O", 0.3819, 0.544, 0.7606], ["O", 0.8444, 0.1874, 0.9658], ["O", 0.1994, 0.8093, 0.6385], ["O", 0.4805, 0.1935, 0.7784], ["O", 0.142, 0.6675, 0.9127], ["O", 0.9603, 0.9619, 0.634], ["La", 0.4081, 0.0223, 0.6669], ["O", 0.1067, 0.3079, 0.6376], ["La", 0.7408, 0.0177, 0.674], ["La", 0.6175, 0.3401, 0.8619], ["La", 0.5038, 0.7759, 0.7845], ["O", 0.7398, 0.0421, 0.915], ["La", 0.5087, 0.4178, 0.7694], ["O", 0.4515, 0.77, 0.885], ["La", 0.7735, 0.3459, 0.7154], ["O", 0.0021, 0.8209, 0.9119], ["O", 0.8857, 0.4884, 0.7524], ["O", 0.6607, 0.3454, 0.9594], ["O", 0.5472, 0.0118, 0.9616], ["O", 0.1401, 0.3372, 0.9607], ["Al", 0.8079, 0.4914, 0.6482], ["O", 0.0534, 0.5192, 0.8263], ["O", 0.9305, 0.276, 0.7935], ["O", 0.9607, 0.3201, 0.9138], ["La", 0.8219, 0.0775, 0.8241], ["Al", 0.0263, 0.3854, 0.6579], ["O", 0.3414, 0.8018, 0.6871], ["La", 0.3055, 0.5963, 0.7172], ["Al", 0.8005, 0.2146, 0.8931], ["La", 0.1287, 0.1166, 0.6705], ["O", 0.935, 0.9413, 0.8455], ["O", 0.3151, 0.9691, 0.9032], ["Al", 0.1246, 0.1117, 0.7851], ["O", 0.0746, 0.3287, 0.7446], ["O", 0.6843, 0.8676, 0.9617], ["Al", 0.8313, 0.802, 0.6491], ["O", 0.6569, 0.3474, 0.6353], ["O", 0.0052, 0.987, 0.9601], ["La", 0.4831, 0.6187, 0.8588], ["O", 0.6658, 0.794, 0.6375], ["O", 0.1617, 0.9827, 0.7963], ["O", 0.5078, 0.5345, 0.9572], ["O", 0.4979, 0.3451, 0.9037], ["La", 0.6892, 0.5325, 0.93], ["O", 0.2884, 0.4682, 0.8869], ["O", 0.8893, 0.2573, 0.6775], ["La", 0.4962, 0.7211, 0.9302], ["La", 0.297, 0.0065, 0.7459], ["La", 0.8837, 0.956, 0.8944], ["Al", 0.496, 0.6527, 0.6508], ["La", 0.4773, 0.1453, 0.9329], ["O", 0.9522, 0.469, 0.6353], ["La", 0.1832, 0.7666, 0.8134], ["O", 0.6483, 0.8317, 0.8253], ["O", 0.4892, 0.6177, 0.6866], ["O", 0.5725, 0.3822, 0.7271], ["La", 0.8096, 0.7473, 0.8124], ["La", 0.8597, 0.8588, 0.7323], ["O", 0.8671, 0.1458, 0.8673], ["Al", 0.4963, 0.1173, 0.8094], ["O", 0.0251, 0.0926, 0.7139], ["O", 0.328, 0.1887, 0.9595], ["O", 0.6147, 0.1599, 0.8909], ["O", 0.657, 0.4998, 0.8201], ["Al", 0.9206, 0.1953, 0.7607], ["O", 0.8526, 0.6885, 0.9625], ["O", 0.3198, 0.156, 0.6391], ["Al", 0.1511, 0.821, 0.8977], ["O", 0.9471, 0.0534, 0.7732], ["O", 0.1786, 0.6595, 0.7658], ["La", 0.2628, 0.2999, 0.9221]]}, "definitions": "The barrier for holes is the channel's valence edge less the insulator's, and that for electrons is the insulator's conduction edge less the channel's. By our own rule, the glass's valence edge passes over one filled level for every 20 anions, which in oxides usually puts it 0.2 to 0.7 eV under the highest, and with nitrogen can put it further. Its conduction edge passes over up to as many empty levels that are spread over fewer than ten atoms.", "run_times": ["r²SCAN and HSE06 on the channel's crystal (4 atoms): 11 s on 16 vCPUs (Intel Xeon).", "melt, quench and vibrations of the glass with PET-MAD, 6 runs (100 atoms): 806 to 864 s each on 4 vCPUs (Intel Xeon).", "r²SCAN relaxation of the glass in the DFT code, 6 runs (100 atoms): 93 to 363 s each on 16 vCPUs (AMD EPYC, Intel Xeon).", "levels of the glass in the DFT code, once with HSE06 and twice with dielectric-dependent PBE0, 6 runs (100 atoms): 216 to 385 s each on 16 vCPUs (AMD EPYC).", "melt and quench of the insulator on the channel with PET-MAD, 10 runs (282 atoms): 1,189 to 6,987 s each on 16 vCPUs (AMD EPYC).", "r²SCAN relaxation of the stack in the DFT code, 10 runs (372 atoms): 440 to 746 s each on 16 vCPUs (AMD EPYC, Intel Xeon)."]}